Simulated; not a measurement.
{"formula": "Cs2AuI6Br", "space_group": "I4/mmm", "property": "Mössbauer parameters", "of": {"nucleus": "197Au"}, "method": {"name": "r²SCAN+rVV10", "program": "dft", "known_error": "Those of linear gold(I) were 11 to 38% too small, and those of square-planar gold(III) up to 1.9 mm/s off, most of all where the measured one is near zero."}, "notes": ["Spin–orbit coupling is left out, which can move the gradients at and beside Au and I. In our tests it moved some heavy elements' by next to nothing, and Bi's in Bi₂Se₃ by over half.", "The remaining notes are on the crystal's structure and ground state.", "With spin–orbit coupling a gap in r²SCAN+rVV10 is usually too narrow, so it needn't be nearer the real one than the gap without."], "caution": "The crystal's structure or ground state is in some doubt; see the notes after the results.", "values": {"sites": {"Au": {"isomer_shift_mm_per_s": null, "quadrupole_splitting_mm_per_s": 1.22, "Vzz_1e21_V_per_m2": 11.5, "asymmetry": 0, "Vzz_axis": "along c"}}}, "structure": {"cell": {"a": 8.476, "c": 12.018}, "sites": [["Cs", "4d", 0, 0.5, 0.25], ["Au", "2a", 0, 0, 0], ["I", "4e", 0, 0, 0.2695], ["I", "8h", 0.2221, 0.2221, 0], ["Br", "2b", 0, 0, 0.5]], "relaxed_in": "r²SCAN+rVV10", "starting_structure": "a calculated one from the Alexandria database"}, "ground_state": {"method": "r²SCAN+rVV10", "program": "dft", "energy_above_hull_meV_per_atom": 46, "magnetic_order": "none"}, "notes_on_the_results": {"notes": ["The parameters are for atoms at rest. Velocities are for the γ ray of 77.3 keV. The splitting has the sign of eQVzz, for the ground level's tabulated quadrupole moment Q of +547 mb (Stone, IAEA, INDC(NDS)-0833, 2021).", "At Au the isomer shift comes out as +0.95 mm/s.", "By Löwdin's projections in the DFT code, Au's d orbitals hold 9.50 electrons, and dxy + dx²−y² − (dxz + dyz)/2 − dz² is −0.31, with z along the axis of Vzz. These counts move charge from anions to cations, so they compare only between sites with like neighbours, and to about 0.03 electron. A positive imbalance makes Vzz more positive, but uneven p orbitals, which aren't counted, often outweigh it.", "The isomer shift is against a source in Pt, from the density at the nucleus by a straight line that is fitted to the measured shifts of 12 sites. It misses those by nearly a fifth of their range, so the shift isn't given as a value.", "The remaining notes are on the crystal's structure and ground state.", "In our tests on compounds of Rh, Ir, Pd, Pt or Au with oxygen or a halogen, so narrow a gap in r²SCAN+rVV10 was typically 45 to 65% narrower than HSE06's, which may itself be too wide."]}, "run_times": {"this_property": ["r²SCAN+rVV10 single point with electric field gradients (10 atoms, 5×5×5 k-mesh): 13 s on 4 vCPUs (Intel Xeon).", "r²SCAN+rVV10 single point (10 atoms, 5×5×5 k-mesh): 28 s on 4 vCPUs (Intel Xeon).", "Together these used 2.7 vCPU-minutes."]}}